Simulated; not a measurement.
{"formula": "AgZnAlF6", "space_group": "P-31c", "property": "point defect", "of": {"defect": "O on F's site"}, "method": {"name": "r²SCAN supercell at one k-point, searched from several starting structures in PBEsol, corrected for its size, and set against HSE06's band edges", "program": "VASP 6.6.1, with our DFT code for the band edges and the permittivity, and pydefect 0.10.1 for the correction", "known_error": "Twenty-four acceptors' levels were 0.26 eV from measured ones on average, and mostly too deep; formation energies were 0.5 eV off for Schottky and Frenkel pairs, nearly all in halides, and a like calculation of neutral oxygen vacancies was 0.8 eV off."}, "notes": ["Charges from +1 to −1 were calculated, in a supercell of 72 atoms whose images lie 10.2 Å apart. There, at one mean-value k-point, away from Γ, VASP relaxed nine defect structures with PBEsol, and then, with r²SCAN, the best at each charge that the defect held. A relaxation stops, often at its first step in the second functional, once it is predicted to gain under 4 meV more in the first or 8 meV in the second, and that gain is counted. One that runs out of steps may have up to 50 meV left. The size correction (after Kumagai and Oba) uses a static permittivity of 5.9 to 6.0 by axis.", "Only the nearest neighbours are listed, so longer bonds may be left out.", "The remaining notes are on the crystal's structure and ground state.", "r²SCAN puts Cu's and Ag's filled d levels too high, so such a compound's gap is typically 1 to 2 eV too narrow, and can close."], "caution": "Some of these results are doubtful; see the notes after them.", "structure": {"cell": {"a": 5.159, "c": 10.248}, "sites": [["Ag", "2b", 0, 0, 0], ["Zn", "2c", "1/3", "2/3", 0.25], ["Al", "2d", "2/3", "1/3", 0.25], ["F", "12i", 0.0313, 0.3894, 0.6501]], "relaxed_in": "r²SCAN", "starting_structure": "a calculated one from the Alexandria database"}, "values": {"stable_charges": null, "transition_levels": null, "formation_energy_with_fermi_level_at_valence_band_top_eV": null, "formation_energy_with_fermi_level_in_mid_gap_eV": null}, "ground_state": {"method": "r²SCAN", "program": "our DFT code", "energy_above_hull_meV_per_atom": 32, "magnetic_order": "none"}, "notes_on_the_results": {"notes": ["The band edges are HSE06's, by our DFT code, 4.6 eV apart. Aligned by the mean electrostatic potential, HSE06's valence-band top lies 1.14 eV below r²SCAN's, and its conduction-band bottom 0.56 eV above r²SCAN's, whose gap is 2.94 eV with the supercell's settings. Unless it is said below, a deep level stays put while those edges move, so its depth changes by that edge's shift.", "The defect's levels aren't settled, since at a charge of +1 a run didn't finish or didn't settle.", "The study goes on without counting those runs of the defect, so none of the numbers below is settled. As the Fermi level rises through the gap, the defect's charge goes from 0 to −1. (0/−1) lies 2.07 eV above the valence-band top and 2.58 eV below the conduction-band bottom. A missing state could only deepen the acceptor level.", "At a charge of −1, it has 1 Al at 1.76 Å, 1 Zn at 1.86 Å and 1 Ag at 2.15 Å, where F had 1 Al at 1.81 Å and 1 Zn at 2.03 Å. At a charge of 0, with one unpaired electron and 79% of the atoms' spin on one Ag and one O, it has 1 Al at 1.84 Å, 1 Zn at 1.93 Å and 1 Ag at 2.08 Å, where F had 1 Al at 1.81 Å and 1 Zn at 2.03 Å.", "Formation energy, not settled: 1.60 eV with the Fermi level in mid-gap (1.85 eV at the valence-band top and −0.73 eV at the conduction-band bottom), under the conditions of growth that favour the defect most, with chemical potentials, counted from the elements at 0 K, of −1.10 eV for O and −2.34 eV for F, in equilibrium with O₂ gas at 1000 K and 1 bar, solid AlF₃ from the Materials Project, solid Ag₂AlF₅ from Alexandria and solid Ag₂F from the Materials Project. Where the energy is below zero, the defect would form until it had moved the Fermi level. These energies put the crystal 32 meV per atom above its competing phases of other formulas, so it is taken as level with them, which narrows the chemical potentials' range or fixes them.", "At a charge of 0 the defect can capture an electron from the conduction-band bottom, which frees 2.58 eV. Its luminescence isn't settled, since its levels aren't, so these numbers are only for information. The atoms then move, by 3.1 amu^½ Å in mass-weighted distance, and give 1.04 eV to phonons, so the emission peaks at 1.54 eV. Of that relaxation, 0.51 eV is the correction for the cell's size, mostly for the ions' polarisation beyond it. The motion and its forces are only those within the cell. By the forces that set off that motion, the phonons' mean energy is 61 meV, and so the Huang–Rhys factor is 17. That makes the band 0.59 eV wide at half its height in the cold, and 0.65 eV at 300 K. The two states' parabolas cross 0.57 eV up, which is the classical barrier to capture without light. Any error in HSE06's gap passes into these energies.", "At a charge of +1 at least one starting structure didn't settle, or rearranged the whole cell, and is left out."]}, "run_times": {"this_property": ["Our DFT code, r²SCAN single point, 2 runs (18 atoms): 7 s (48 k-points) and 13 s (196 k-points) on 4 vCPUs (AMD EPYC).", "Our DFT code, HSE06 single point with band energies (18 atoms, 32 k-points, bands at 2 k-points): 34 s on 16 vCPUs (Intel Xeon).", "Our DFT code, r²SCAN single point with band energies (18 atoms, 108 k-points, bands at 4 k-points): 12 s on 4 vCPUs (AMD EPYC).", "Our DFT code, r²SCAN DFPT Γ-point phonons, permittivity and Born charges with their ground state (18 atoms, 48 k-points, further k-points of its own for the field's response): 45 s on 16 vCPUs (AMD EPYC).", "pydefect, finite-size charge corrections, 9 runs: 2 to 3 s each on 4 vCPUs (AMD EPYC), summing to 21 s.", "Its runs, timed or not, include those on the perfect crystal, and any on an element, but not those behind its hull of competing phases."]}}